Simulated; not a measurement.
{"formula": "BiSBr", "space_group": "Pnma", "property": "the gap in a hybrid that is tuned to an exact condition in this crystal", "method": {"name": "an optimally tuned hybrid, starting from the crystal as relaxed in r²SCAN+rVV10", "program": "Our DFT code; Quantum ESPRESSO 7.5 and the patched development version 8.0dev_s227 for the tuning; Wannier90 4.0.3", "run_in": "an optimally tuned hybrid with spin–orbit coupling", "in_general": "It is a PBE-based variant of Wing et al.'s hybrid (arXiv:2012.03278). Exact exchange has a share 1/ε∞ at long range. At short range it is tuned until removing an electron from a valence Wannier function costs its level's depth. Elements beyond Ni bring spin–orbit coupling. On 16 simple solids' measured cells, ours missed measured gaps by 0.13 eV on average, 0.4 at worst, allowing for omitted zero-point motion. Quantum ESPRESSO gives the energies, Wannier90 the function, pydefect the images' term and our DFT code the bands. Our own scripts find the share and the function's level and spread, and take spin–orbit coupling and off-mesh edges from a simpler hybrid.", "caveats": ["With r²SCAN's permittivity in place of a hybrid's, this version's gaps lay 0.1 eV under the published method's on average in 16 solids, and 0.3 eV under at most."]}, "notes": ["The crystal as relaxed in r²SCAN+rVV10 was calculated, with no atom moved, in a hybrid based on PBE whose share of exact exchange changes smoothly with the distance between electrons, from one value to another, and is half-way at 1.3 Å. That distance, set by a range parameter of 0.2 per bohr, is held fixed. Quantum ESPRESSO and Wannier90 tuned the share, and our DFT code gave the bands.", "None of the solids behind this hybrid's stated error has an element beyond Ba, so its error here may be larger."], "values": {"band_gap_by_the_optimally_tuned_hybrid_in_eV": 2.22, "excess_of_the_least_direct_gap_over_the_band_gap_by_the_optimally_tuned_hybrid_in_eV": 0.06, "tuned_share_of_exact_exchange_at_short_range_in_%": 20.5, "spread_of_the_Wannier_function_that_it's_tuned_on_in_Å²": 3.68}, "structure": {"cell": {"a": 8.23, "b": 4.06, "c": 9.821}, "sites": [["Bi", "4c", 0.1366, 0.25, 0.132], ["S", "4c", 0.3344, 0.25, 0.4483], ["Br", "4c", 0.0106, 0.25, 0.6742]], "relaxed_in": "r²SCAN+rVV10", "starting_structure": "a calculated one from the Materials Project"}, "notes_on_the_results": {"notes": ["At long range the share is 13.3%, the inverse of the electronic permittivity, which by perturbation theory in r²SCAN is 7.51, the mean of the principal values 6.34, 7.23 and 8.97.", "The share at short range was tuned on a Wannier function of the topmost isolated valence bands (6 per formula unit). Of the functions nearest to S, which make up 66% of the levels near the valence top, it had the highest mean level in a first trial. Its centre is 0.41 Å from S, and its spread is 3.68 Å². The functions nearest to Br make up 34%, and tuning on one of them could move the gap by a few tenths of an eV or more.", "In exact theory, taking an electron out of the highest filled level costs just that level's depth. A solid's bands are too spread out to show whether a hybrid obeys this, so it is asked of the function. In a cell of 48 atoms, with 0.26 eV added for the hole's periodic images, taking the electron out cost 0.03 eV more than the depth at a share of 19%, and 0.08 eV less than the depth at a share of 25%. A straight line through those gives the tuned share, 20.5%. An error of a tenth in the images' term would move that by 1.4 points.", "Band gap in the tuned hybrid, with spin–orbit coupling: 2.22 eV, indirect, from a point near k = (0, 0.18, 0) to Γ. At their nearest, the two edges' k-points lie 0.27 Å⁻¹ apart. The least direct gap is 2.27 eV, at Γ. Without the coupling the band gap is 2.79 eV. The change that the coupling makes was found on a coarser k-mesh. Here k is in the reciprocal axes of the conventional cell."]}, "run_times": {"this_calculation": ["Our DFT code, r²SCAN DFPT permittivity and Born charges with their ground state (12 atoms, 60 k-points, 160-point k-mesh for the field's response in a reduced basis): 2.0 min on 16 vCPUs (AMD EPYC).", "pydefect, image-charge correction: 1 s on 4 vCPUs (Intel Xeon).", "Our DFT code, PBE-based global hybrid single point with band energies, 2 runs (12 atoms): 60 s (12 k-points, bands at 7 k-points) and 74 s (32 k-points, bands at 5 k-points) on 16 vCPUs (AMD EPYC).", "Our DFT code, range-separated hybrid single point, 2 runs (12 atoms): 31 s (12 k-points) and 41 s (32 k-points) on 16 vCPUs (Intel Xeon).", "Our DFT code, r²SCAN+SOC single point with band energies (12 atoms, 20 k-points, with a search for the band edges over many further k-points): 3.8 min on 16 vCPUs (AMD EPYC).", "Our DFT code, PBE-based global hybrid+SOC single point with band energies (12 atoms, 12 k-points, bands at 4 k-points): 6.8 min on 16 vCPUs (AMD EPYC)."]}}